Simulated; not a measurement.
{"material": "amorphous Hf₅₀La₃₄Al₁₆ oxynitride with 21% N", "family": "amorphous high-κ oxides", "design": {"base": "Hf", "second": "Al", "second_percent": 16, "third": "La", "third_percent": 34, "fourth": null, "fourth_percent": 0, "nitrogen": 21}, "nominal_atomic_percent": {"Al": 6.19, "Hf": 19.35, "La": 13.16, "N": 12.87, "O": 48.42}, "method": "One cell of this glass, which learned potentials quenched from the melt and DFT then relaxed. One cell's values scatter about the glass's. Springs kept the hot anions from pairing. So fast a quench leaves more disorder than a real glass has, and the composition may really crystallise or unmix. VASP then calculated the cells in r²SCAN+rVV10 at one k-point, without spin. A learned potential proposes how the ions follow a strain or a field, and directions in which it slides are pinned. That can leave one cell's modulus a fifth too high. The moduli are Voigt's averages, an upper bound. Neighbours are counted within 1.32 times the cation's usual distance to its three nearest anions, and their means are over the cations. The mean bond length averages each kind of bond's median. The formation energy is from the elements' crystals and molecules, with no correction. The electrons' responses are plain r²SCAN's. The spectrum is of independent electrons on a finer mesh, with the empty bands raised by HSE06's shift. Tauc's line is fitted where α is 30,000 to 200,000 per cm, and no gap is given where it ends well below the cells' lowest transitions. The index is at 633 nm, from ε∞ in a finite field, with that spectrum's dispersion.", "check_against_measurements": {"summary": "Against measurements on dense films and bulk glasses of oxides and oxynitrides, this method's mean error, and its root-mean-square error in a change, were: density 1% low and 5% (45 cases); Young's modulus 18% low and 21% (29 cases); index 1% high and 3% (34 cases); dielectric constant κ 3% low and 37% (76 cases); Tauc gap 13% low and 23% (31 cases, and 1 with no value). Over amorphous materials of all sorts, they were 1% high and 2% for 50 bond lengths, and 1% high and 13% for 53 coordination numbers. No formation energy or thermal conductivity was compared.", "properties": {"density": {"bar": "met", "least_change_taken_as_resolved": "12%"}, "Young's modulus": {"bar": "missed, with an error in a change of 21% (23% among films), against a bar of 11% and 64% for predicting no change", "least_change_taken_as_resolved": "26%"}, "refractive index": {"bar": "missed, with an error in a change of 4.1% among films, against a bar of 3.5% and 19% for predicting no change", "least_change_taken_as_resolved": "7%"}, "dielectric constant κ": {"bar": "missed, with an error in a change of 37% (45% among films), against a bar of 15% and 90% for predicting no change", "least_change_taken_as_resolved": "57%"}, "Tauc gap": {"bar": "missed, with an error in a change of 23%, against a bar of 9% and 39% for predicting no change", "least_change_taken_as_resolved": "26%"}, "mean bond length": {"bar": "missed, with an error in a change of 2.7% among films, against a bar of 2% and 22% for predicting no change", "least_change_taken_as_resolved": "4%"}, "mean coordination number": {"bar": "missed, with an error in a change of 13% (15% among films), against a bar of 10% and 69% for predicting no change", "least_change_taken_as_resolved": "17%"}}}, "known_limit": "In the comparison with measurements, five of nine films with much La or Zr had a calculated κ of 1.6 to 1.8 times the measured one, though two of LaLuO₃ had a third too little. So a rise in κ that comes from adding either may not be real.", "atoms_in_the_cell": {"Al": 7, "Hf": 19, "La": 14, "N": 13, "O": 50}, "density_g_per_cm3": 7.428, "youngs_modulus_gpa": 119.405, "mean_coordination": 5.875, "mean_bond_length_angstrom": 2.243, "formation_energy_ev_per_atom": -3.207, "static_dielectric_constant": 20.865, "refractive_index": 2.157, "tauc_gap_ev": 4.06, "bulk_modulus_gpa": 115.188, "shear_modulus_gpa": 44.983, "electronic_dielectric_constant": 4.464, "hse06_gap_between_levels_at_gamma_ev": 3.843, "failures": [], "structure_from_the_learned_potential": {"cubic_cell_side_angstrom": 11.353, "positions_angstrom": {"Al": [[10.035, 5.031, 8.955], [0.112, 7.724, 7.478], [5.615, 9.294, 2.072], [6.617, 7.532, 10.782], [10.259, 10.078, 4.921], [9.247, 8.123, 9.378], [0.354, 9.907, 2.117]], "Hf": [[4.156, 1.091, 2.736], [2.542, 8.352, 3.412], [0.842, 4.732, 6.373], [0.575, 2.718, 8.987], [3.021, 2.615, 5.609], [4.684, 8.992, 8.932], [6.605, 4.077, 10.308], [7.695, 2.338, 2.186], [1.898, 5.011, 3.469], [2.993, 10.144, 0.778], [8.657, 1.672, 9.988], [4.588, 10.318, 5.934], [6.753, 7.954, 4.695], [10.553, 7.368, 4.335], [7.124, 0.025, 4.362], [7.995, 5.756, 1.902], [7.687, 10.414, 7.424], [10.309, 3.601, 0.554], [3.476, 6.874, 5.958]], "La": [[4.404, 6.378, 1.212], [0.39, 6.856, 0.47], [3.535, 5.443, 9.233], [7.168, 6.238, 7.361], [2.759, 3.246, 0.631], [9.343, 4.094, 4.605], [5.344, 4.599, 4.129], [0.455, 1.497, 3.172], [1.314, 10.424, 6.687], [11.158, 10.503, 10.248], [3.407, 0.905, 8.799], [6.806, 2.566, 7.076], [8.762, 9.829, 1.548], [6.099, 0.022, 10.985]], "N": [[10.352, 9.214, 3.24], [8.073, 3.02, 0.232], [3.921, 10.363, 10.315], [11.132, 8.692, 5.9], [1.149, 9.194, 0.574], [6.177, 9.088, 6.429], [2.733, 2.242, 3.657], [3.186, 8.854, 5.297], [10.59, 2.032, 10.408], [6.876, 9.472, 3.366], [2.745, 4.863, 5.445], [0.959, 6.877, 3.167], [3.916, 8.59, 1.895]], "O": [[8.636, 10.574, 5.5], [3.56, 6.586, 3.773], [6.83, 5.945, 0.184], [0.464, 3.77, 4.528], [10.173, 6.794, 8.517], [5.471, 6.438, 5.596], [4.93, 7.429, 10.298], [5.006, 0.039, 4.209], [4.922, 3.046, 5.809], [2.425, 3.039, 9.68], [3.587, 10.113, 7.715], [6.458, 6.705, 2.898], [3.267, 0.756, 6.398], [1.649, 2.935, 7.127], [2.47, 5.948, 11.239], [9.862, 8.47, 10.973], [7.616, 7.511, 9.391], [1.485, 6.508, 7.253], [4.985, 10.889, 1.561], [4.738, 4.299, 11.024], [9.218, 9.537, 8.374], [6.341, 10.133, 9.007], [8.366, 4.481, 9.085], [6.638, 8.855, 0.601], [8.381, 0.969, 8.09], [8.497, 11.292, 10.85], [0.746, 3.937, 1.629], [7.432, 4.231, 2.965], [8.458, 7.422, 5.35], [10.649, 5.809, 5.702], [0.655, 9.028, 8.56], [4.122, 7.259, 7.837], [11.283, 0.169, 5.021], [5.549, 2.35, 2.181], [10.874, 11.312, 1.462], [9.75, 2.774, 2.417], [7.655, 0.376, 2.289], [10.763, 3.95, 7.735], [1.869, 10.319, 2.964], [9.631, 5.486, 0.662], [7.526, 4.445, 5.974], [2.824, 0.88, 1.094], [3.513, 4.561, 2.34], [11.28, 4.593, 10.168], [6.36, 2.117, 9.629], [5.759, 4.702, 8.533], [9.39, 6.084, 3.233], [6.32, 0.37, 6.365], [7.75, 1.967, 4.364], [1.147, 0.685, 8.736]]}}, "structure_relaxed_by_dft": {"cubic_cell_side_angstrom": 11.331, "positions_angstrom": {"Al": [[9.999, 5.035, 8.937], [0.104, 7.674, 7.447], [5.624, 9.219, 2.091], [6.621, 7.511, 10.76], [10.243, 10.055, 4.925], [9.23, 8.123, 9.355], [0.397, 9.94, 2.117]], "Hf": [[4.107, 1.043, 2.706], [2.53, 8.332, 3.385], [0.825, 4.703, 6.346], [0.575, 2.707, 8.942], [2.996, 2.569, 5.596], [4.805, 8.948, 8.824], [6.591, 4.058, 10.287], [7.662, 2.358, 2.17], [1.866, 4.976, 3.428], [3.027, 10.089, 0.73], [8.669, 1.659, 9.957], [4.577, 10.309, 5.931], [6.696, 7.951, 4.728], [10.553, 7.357, 4.315], [7.101, 0.064, 4.345], [7.956, 5.819, 1.907], [7.714, 10.424, 7.421], [10.276, 3.612, 0.554], [3.433, 6.846, 5.942]], "La": [[4.418, 6.34, 1.202], [0.379, 6.859, 0.458], [3.511, 5.449, 9.214], [7.084, 6.225, 7.37], [2.753, 3.239, 0.611], [9.271, 4.125, 4.599], [5.316, 4.564, 4.15], [0.384, 1.539, 3.196], [1.305, 10.397, 6.717], [11.134, 10.492, 10.23], [3.431, 0.863, 8.84], [6.782, 2.558, 7.079], [8.774, 9.831, 1.564], [6.119, 0.021, 11.013]], "N": [[10.383, 9.214, 3.235], [8.082, 3.01, 0.215], [3.981, 10.292, 10.265], [11.104, 8.679, 5.899], [1.143, 9.198, 0.574], [6.136, 9.037, 6.537], [2.685, 2.202, 3.639], [3.187, 8.838, 5.276], [10.597, 2.024, 10.407], [6.853, 9.481, 3.41], [2.736, 4.808, 5.419], [0.944, 6.847, 3.127], [3.913, 8.533, 1.88]], "O": [[8.611, 10.553, 5.474], [3.494, 6.561, 3.767], [6.827, 5.915, 0.161], [0.4, 3.78, 4.517], [10.143, 6.791, 8.501], [5.425, 6.428, 5.56], [4.945, 7.414, 10.252], [4.991, 0.076, 4.214], [4.898, 2.995, 5.792], [2.424, 3.066, 9.616], [3.597, 10.063, 7.713], [6.415, 6.768, 2.879], [3.28, 0.723, 6.423], [1.585, 2.878, 7.066], [2.455, 5.951, 11.22], [9.821, 8.435, 10.972], [7.581, 7.55, 9.341], [1.509, 6.477, 7.23], [4.963, 10.807, 1.59], [4.728, 4.281, 11.016], [9.248, 9.563, 8.384], [6.405, 10.182, 9.015], [8.325, 4.499, 9.067], [6.667, 8.798, 0.634], [8.42, 0.996, 8.04], [8.531, 11.259, 10.835], [0.756, 3.935, 1.655], [7.359, 4.266, 2.9], [8.389, 7.386, 5.379], [10.637, 5.851, 5.723], [0.666, 8.962, 8.55], [4.174, 7.205, 7.787], [11.269, 0.166, 5.032], [5.518, 2.296, 2.156], [10.851, 11.33, 1.501], [9.706, 2.819, 2.426], [7.633, 0.384, 2.275], [10.724, 3.957, 7.718], [1.951, 10.348, 2.909], [9.606, 5.503, 0.688], [7.464, 4.44, 5.958], [2.908, 0.88, 0.95], [3.512, 4.534, 2.344], [11.236, 4.596, 10.153], [6.384, 2.08, 9.619], [5.714, 4.638, 8.512], [9.345, 6.107, 3.253], [6.316, 0.351, 6.359], [7.731, 2.008, 4.348], [1.148, 0.671, 8.739]]}}, "run_times": ["melt and quench on the learned potential PET-MAD-S 1.6, 6 runs (98 to 103 atoms): 4,835 to 5,690 s each on 4 vCPUs (Intel Xeon).", "r²SCAN+rVV10 relaxation in VASP, 6 runs (98 to 103 atoms): 346 to 2,020 s each on 16 vCPUs (AMD EPYC, Intel Xeon).", "r²SCAN response to a field in VASP, 4 runs (98 to 103 atoms): 1,861 to 6,482 s each on 16 vCPUs (AMD EPYC).", "r²SCAN+rVV10 force constants in VASP, 4 runs (98 to 103 atoms): 785 to 1,415 s each on 16 vCPUs (AMD EPYC, Intel Xeon).", "r²SCAN+rVV10 elastic constants in VASP, 6 runs (98 to 103 atoms): 1,765 to 3,011 s each on 16 vCPUs (AMD EPYC, Intel Xeon).", "HSE06 levels in VASP, 4 runs (98 to 103 atoms): 319 to 1,129 s each on 16 vCPUs (AMD EPYC, Intel Xeon).", "r²SCAN optical spectrum in VASP, 4 runs (98 to 103 atoms): 678 to 1,276 s each on 16 vCPUs (AMD EPYC, Intel Xeon)."]}